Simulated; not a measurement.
{"formula": "LiEuLuS3", "space_group": "C2/m", "property": "magnetic ground state among collinear orders", "method": {"name": "r²SCAN", "program": "dft", "known_error": "On compounds whose moments are Eu's in our tests, it told rightly whether a magnet has a net moment or is an antiferromagnet in 40 of 65, gave a net moment to 25 of the 51 antiferromagnets, and gave moments to all 6 that have no magnetic order. Its competing phases and elements may have used any of our builds. Put on one zero, their energies agreed within 0.13 meV per atom in nine of ten, but about one magnetic run in fifty ended in another state."}, "notes": ["The moments are spins alone, and a site's is that within a sphere whose radius is about 0.4 of its atom's shortest bond.", "A label such as S1 counts that element's sites, in the structure's order.", "r²SCAN can make the volume of a compound of divalent Eu 5% too small.", "r²SCAN can choose the wrong magnetic order in a metal."], "caution": "Some of these results are doubtful; see the notes after them.", "structure": {"cell": {"a": 16.602, "b": 3.868, "c": 8.144, "beta": 104.18}, "sites": [["Li", "4i", 0.0025, 0, 0.6991], ["Eu", "4i", 0.3648, 0, 0.934], ["Lu", "4i", 0.3342, 0, 0.4127], ["S", "2a", 0, 0, 0], ["S", "2d", 0, 0.5, 0.5], ["S", "4i", 0.1681, 0, 0.3582], ["S", "4i", 0.1749, 0, 0.8149]], "relaxed_in": "r²SCAN", "starting_structure": "a calculated one from the Open Quantum Materials Database"}, "values": {"magnetic_order": "antiferromagnetic", "kind_of_order_is_decided_in_this_method": false, "net_moment_μB_per_formula_unit": 0.0, "site_moments_μB": {"Eu": [6.78, -6.78], "S1": [0.05, -0.05]}, "list_of_orders": [{"order": "the ground state's order (spins opposed in none of the Eu–Eu pairs at 4.35 Å, none at 4.63 Å, none at 5.82 Å and all at 7.42 Å)", "energy_meV_per_magnetic_atom": -1.7}, {"order": "spins opposed in none of the Eu–Eu pairs at 4.35 Å, all at 4.63 Å, none at 5.82 Å and all at 7.42 Å", "energy_meV_per_magnetic_atom": -1.3}, {"order": "spins opposed in none of the Eu–Eu pairs at 4.35 Å, all at 4.63 Å, none at 5.82 Å and none at 7.42 Å", "energy_meV_per_magnetic_atom": -0.8}, {"order": "parallel spins", "energy_meV_per_magnetic_atom": 0}, {"order": "spins opposed in all of the Eu–Eu pairs at 4.35 Å, none at 4.63 Å, all at 5.82 Å and all at 7.42 Å", "energy_meV_per_magnetic_atom": 0.3}]}, "ground_state": {"method": "r²SCAN", "program": "dft", "energy_above_hull_meV_per_atom": 11}, "notes_on_the_results": {"notes": ["By their coarse meshes of k-points, the list's energies can be several meV off.", "The magnetic order is undecided, since the lowest states are too close to rank with confidence. One of them has a net moment of 7.0 μB per formula unit, and the values are for another. Spins are parallel out to 7.17 Å, and opposed in all of the Eu–Eu pairs at 7.42 Å and in none at 7.74 Å. The spins form (001) layers 1.0 to 6.9 Å apart, two up and two down. The pairs that S bridges at over 140° are Eu–S–Eu at 5.82 Å (180°), all parallel.", "This is the lowest state found from ten collinear starts. The list's distances and energies, per Eu, are from rougher runs with fewer k-points, on the structure relaxed from parallel spins. With the full k-points, and relaxed only where that promised a gain, this state lies 1.7 meV per Eu below parallel spins. Relaxing this order promised next to no gain, so its structure is the one to which the parallel start relaxed. The list leaves out further states, from +0.9 up.", "r²SCAN puts europium's filled 4f states too high, which often closes a gap. In that functional the crystal's electrons nearly fill whole bands, so the real one may well be a semiconductor."]}}